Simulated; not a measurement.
{"material": "amorphous Ta₀.₇Al₀.₃O₂.₂ on Si", "family": "amorphous insulators on silicon, germanium and other cubic channels", "design": {"channel": "Si", "host": "Ta", "guest": "Al", "share": 0.3, "nitrogen": 0}, "what": "one periodic stack of amorphous Ta₀.₇Al₀.₃O₂.₂ and Si(001), with two interfaces", "formula": "Al11Ta25O95Si88", "method": "A stack is periodic, with two abrupt interfaces on Si(001), and has no native oxide, interlayer, hydrogen or fixed charge. The insulator has just enough extra anions to take the electrons of the faces' cut bonds. The insulator was melted and quenched between the faces by the learned potential PET-MAD, with every mass set to 25 u, under restraints that keep the channel whole, its back bonds free of anions, the anions apart and the film unpolarised. Then r²SCAN relaxed it for up to about eight steps at one k-point, with the channel's inner planes held, and lined up the two sides by the potentials at their atoms. The insulator's edges are medians over 6 cells of the glass alone, which PET-MAD quenched and r²SCAN relaxed. They are from PBE0 with 1/ε∞ of exact exchange, in one snapshot of PET-MAD's zero-point and 300 K vibrations. The channel's edges are HSE06's at r²SCAN's lattice, with the valence edge raised as spin–orbit coupling raises r²SCAN's. The code is our DFT code, but for the channel's lattice and spin–orbit shift and the glass's ε∞, which are VASP's.", "check_against_measurements": {"summary": "This method failed its check, against internal photoemission from one group on 12 channels and photoemission from seven groups on silicon. Between channels, a change in the insulator's conduction edge over the channel's valence edge was 0.68 eV off (root mean square), where 0.5 was allowed and predicting no change gives 0.70. A change of insulator was 0.69 eV off for electrons, against 0.64, and 0.87 for holes, against 0.92. Without silica, both were about twice as far off as predicting no change. Against internal photoemission, the conduction edges of insulators other than silica lay 0.5 eV too low on silicon, on average, and 0.5 eV too high on germanium. Barriers for holes were 0.7 eV too high on average, and Al₂O₃'s and HfO₂'s on silicon 0.9 to 2.3 eV too high. Nine of the alloy channels weren't compared, SiGe among them. The channel's gap, which the barrier for electrons subtracts, is unchecked, as are the density, the permittivity and the bonds.", "properties": {}}, "caveats": ["The potential feels no long-range field, and it sets where the ions near the interface end up, and so the interface's dipole. Melting eight pairs again in r²SCAN moved their mean barriers by up to 0.7 eV, and the standard errors leave that out.", "A stack has a gap if r²SCAN gives it over 0.3 eV at its one k-point. The others are averaged in, and the mean is unsound if they are the majority.", "By our own rule, a cell is partly crystallised if its cations' strongest Bragg peak is over half a perfect crystal's. Glassy ones have 0.15 to 0.4 of it, and some lie between.", "The hybrid's gaps of these glasses can miss those of real films by about 2 eV either way. Silica's is 9.9 eV against a measured 8.9 (Afanas'ev and Stesmans, 2000)."], "against_photoemission": "This very pair wasn't compared. In the check's Ta₂O₅ on Si, the barrier for holes is 0.53 eV above one group's measured value. This design may miss by another amount.", "this_stack": {"electron_barrier_ev": 0.506, "hole_barrier_ev": 4.466, "r2scan_gap_at_one_k_point_ev": 0.835}, "mean_of_all_stacks": {"electron_barrier_ev": 0.531, "hole_barrier_ev": 4.439, "percent_with_a_gap": 70.0}, "partly_crystallised": false, "strongest_bragg_peak_of_the_cations": 0.209, "mean_atom_of_the_channel_faces": {"bonds_to_insulator_anions": 2.062, "bonds_to_insulator_cations": 0.0, "bonds_along_the_face": 0.0, "share_with_under_four_bonds": 0.0}, "largest_force_left_ev_angstrom": 0.058, "quench_ps": 14.1, "structure_from_learned_potential": {"lattice_angstrom": [[10.88, 0.0, 0.0], [0.0, 10.88, 0.0], [0.0, 0.0, 32.538]], "sites_fractional": [["Si", 0.0103, 0.0202, 0.4161], ["Si", 0.2282, 0.2185, 0.4203], ["Si", 0.9889, 0.4804, 0.4172], ["Si", 0.2801, 0.767, 0.4157], ["Si", 0.4763, 0.9817, 0.4181], ["Si", 0.7779, 0.2737, 0.4154], ["Si", 0.5181, 0.5187, 0.4132], ["Si", 0.7184, 0.727, 0.4185], ["Si", 0.1323, 0.3726, 0.3778], ["Si", 0.3712, 0.1212, 0.3763], ["Si", 0.1239, 0.8721, 0.3785], ["Si", 0.3785, 0.6269, 0.3728], ["Si", 0.6267, 0.3726, 0.3755], ["Si", 0.8742, 0.1257, 0.3739], ["Si", 0.6208, 0.8742, 0.3767], ["Si", 0.874, 0.6262, 0.3791], ["Si", 0.003, 0.2525, 0.3342], ["Si", 0.2461, 0.997, 0.3345], ["Si", 0.9989, 0.7488, 0.3361], ["Si", 0.25, 0.4987, 0.3345], ["Si", 0.4979, 0.2477, 0.3353], ["Si", 0.747, 0.9983, 0.3348], ["Si", 0.5023, 0.7528, 0.3326], ["Si", 0.7522, 0.5015, 0.3347], ["Si", 0.125, 0.125, 0.2926], ["Si", 0.375, 0.375, 0.2926], ["Si", 0.125, 0.625, 0.2926], ["Si", 0.375, 0.875, 0.2926], ["Si", 0.625, 0.125, 0.2926], ["Si", 0.875, 0.375, 0.2926], ["Si", 0.625, 0.625, 0.2926], ["Si", 0.875, 0.875, 0.2926], ["Si", 0.0, 0.0, 0.2508], ["Si", 0.25, 0.25, 0.2508], ["Si", 0.0, 0.5, 0.2508], ["Si", 0.25, 0.75, 0.2508], ["Si", 0.5, 0.0, 0.2508], ["Si", 0.75, 0.25, 0.2508], ["Si", 0.5, 0.5, 0.2508], ["Si", 0.75, 0.75, 0.2508], ["Si", 0.125, 0.375, 0.209], ["Si", 0.375, 0.125, 0.209], ["Si", 0.125, 0.875, 0.209], ["Si", 0.375, 0.625, 0.209], ["Si", 0.625, 0.375, 0.209], ["Si", 0.875, 0.125, 0.209], ["Si", 0.625, 0.875, 0.209], ["Si", 0.875, 0.625, 0.209], ["Si", 0.0, 0.25, 0.1672], ["Si", 0.25, 0.0, 0.1672], ["Si", 0.0, 0.75, 0.1672], ["Si", 0.25, 0.5, 0.1672], ["Si", 0.5, 0.25, 0.1672], ["Si", 0.75, 0.0, 0.1672], ["Si", 0.5, 0.75, 0.1672], ["Si", 0.75, 0.5, 0.1672], ["Si", 0.125, 0.125, 0.1254], ["Si", 0.375, 0.375, 0.1254], ["Si", 0.125, 0.625, 0.1254], ["Si", 0.375, 0.875, 0.1254], ["Si", 0.625, 0.125, 0.1254], ["Si", 0.875, 0.375, 0.1254], ["Si", 0.625, 0.625, 0.1254], ["Si", 0.875, 0.875, 0.1254], ["Si", 0.998, 0.001, 0.0843], ["Si", 0.2518, 0.2497, 0.0831], ["Si", 0.0001, 0.5002, 0.082], ["Si", 0.2525, 0.7461, 0.0818], ["Si", 0.4974, 0.0004, 0.0814], ["Si", 0.7501, 0.2472, 0.084], ["Si", 0.4931, 0.5037, 0.0826], ["Si", 0.7489, 0.7509, 0.0834], ["Si", 0.1262, 0.3724, 0.0406], ["Si", 0.3749, 0.1277, 0.0385], ["Si", 0.1268, 0.8792, 0.0434], ["Si", 0.3721, 0.6243, 0.0362], ["Si", 0.6219, 0.3702, 0.0447], ["Si", 0.8717, 0.1231, 0.0417], ["Si", 0.622, 0.8722, 0.04], ["Si", 0.8714, 0.625, 0.0407], ["Si", 0.0104, 0.2316, 0.0006], ["Si", 0.2185, 0.0295, 1.0], ["Si", 0.9838, 0.7736, 0.0034], ["Si", 0.2692, 0.465, 0.994], ["Si", 0.4889, 0.2717, 0.9983], ["Si", 0.7723, 0.9762, 0.9994], ["Si", 0.561, 0.7315, 0.9876], ["Si", 0.7209, 0.5122, 0.0034], ["Al", 0.165, 0.9042, 0.8082], ["O", 0.015, 0.8319, 0.5236], ["Ta", 0.6203, 0.1214, 0.9133], ["O", 0.2691, 0.9736, 0.957], ["Al", 0.9667, 0.1148, 0.7819], ["O", 0.2524, 0.608, 0.8047], ["O", 0.048, 0.9695, 0.9044], ["O", 0.8553, 0.2074, 0.5528], ["O", 0.7044, 0.4104, 0.8763], ["O", 0.3153, 0.9372, 0.5878], ["O", 0.5708, 0.2219, 0.786], ["Ta", 0.9976, 0.8581, 0.7306], ["O", 0.4981, 0.9046, 0.5258], ["Ta", 0.1148, 0.9227, 0.5594], ["O", 0.1448, 0.2491, 0.8976], ["O", 0.0492, 0.5089, 0.463], ["O", 0.169, 0.0612, 0.528], ["O", 0.0856, 0.6108, 0.8836], ["Ta", 0.4583, 0.4728, 0.5133], ["O", 0.1992, 0.0384, 0.8373], ["O", 0.236, 0.793, 0.9063], ["Ta", 0.8192, 0.6992, 0.7811], ["O", 0.7812, 0.1348, 0.6607], ["O", 0.7975, 0.9225, 0.5251], ["Ta", 0.5613, 0.8567, 0.8315], ["O", 0.5497, 0.2138, 0.8692], ["Al", 0.5124, 0.7652, 0.6526], ["O", 0.5707, 0.2277, 0.9585], ["O", 0.4226, 0.8945, 0.8657], ["O", 0.4391, 0.6358, 0.5289], ["O", 0.9375, 0.2881, 0.9618], ["O", 0.0103, 0.7075, 0.7693], ["O", 0.9669, 0.1463, 0.8342], ["O", 0.5853, 0.8951, 0.6731], ["O", 0.7804, 0.1963, 0.906], ["O", 0.2533, 0.2837, 0.6855], ["O", 0.9851, 0.7385, 0.4589], ["O", 0.116, 0.1221, 0.4268], ["O", 0.0695, 0.5763, 0.5355], ["Al", 0.0085, 0.445, 0.5123], ["O", 0.234, 0.7892, 0.5317], ["O", 0.9725, 0.0018, 0.5804], ["O", 0.7423, 0.365, 0.7931], ["O", 0.2991, 0.4344, 0.8707], ["Ta", 0.3793, 0.8827, 0.9228], ["O", 0.2844, 0.3615, 0.7753], ["O", 0.3481, 0.1152, 0.7485], ["O", 0.1134, 0.1297, 0.9856], ["O", 0.0316, 0.9622, 0.7788], ["Ta", 0.2376, 0.2405, 0.7401], ["O", 0.3578, 0.7884, 0.665], ["O", 0.8356, 0.3256, 0.7093], ["O", 0.5224, 0.0557, 0.458], ["Ta", 0.8033, 0.0386, 0.5642], ["O", 0.3318, 0.386, 0.5344], ["O", 0.6694, 0.981, 0.8752], ["O", 0.7699, 0.4718, 0.9582], ["O", 0.4846, 0.45, 0.8179], ["Ta", 0.8286, 0.3586, 0.919], ["O", 0.067, 0.1969, 0.7468], ["O", 0.4039, 0.6089, 0.7381], ["O", 0.3809, 0.3678, 0.9832], ["O", 0.1226, 0.8196, 0.6086], ["Ta", 0.7425, 0.2879, 0.5175], ["Al", 0.5048, 0.0958, 0.7599], ["Al", 0.3741, 0.0934, 0.5902], ["Al", 0.3176, 0.4602, 0.8176], ["O", 0.4959, 0.0095, 0.9326], ["O", 0.4973, 0.7571, 0.5994], ["O", 0.4514, 0.7579, 0.9537], ["Ta", 0.0692, 0.6137, 0.8226], ["O", 0.2491, 0.1984, 0.5944], ["O", 0.455, 0.4615, 0.4563], ["Ta", 0.2341, 0.2249, 0.5255], ["O", 0.7408, 0.8176, 0.809], ["O", 0.9634, 0.4108, 0.8914], ["O", 0.5413, 0.9731, 0.7899], ["O", 0.2581, 0.8418, 0.7717], ["O", 0.1938, 0.4756, 0.9494], ["O", 0.7314, 0.0024, 0.951], ["O", 0.377, 0.8734, 0.4316], ["O", 0.241, 0.686, 0.4562], ["Ta", 0.2164, 0.8716, 0.6533], ["Ta", 0.5591, 0.558, 0.7243], ["O", 0.6994, 0.9912, 0.6069], ["O", 0.9689, 0.0036, 0.7006], ["Ta", 0.1066, 0.6907, 0.4943], ["Al", 0.8835, 0.8558, 0.4828], ["Ta", 0.4043, 0.7988, 0.554], ["O", 0.7316, 0.2389, 0.4624], ["O", 0.2716, 0.2407, 0.4686], ["Ta", 0.9169, 0.1755, 0.6921], ["O", 0.8505, 0.4189, 0.5132], ["O", 0.2201, 0.0409, 0.6596], ["Al", 0.5241, 0.0591, 0.5106], ["O", 0.091, 0.3133, 0.5257], ["O", 0.5992, 0.3887, 0.5311], ["O", 0.6917, 0.6043, 0.7578], ["O", 0.4874, 0.1123, 0.6278], ["O", 0.8302, 0.1378, 0.754], ["O", 0.5864, 0.3896, 0.7196], ["O", 0.7526, 0.7916, 0.4605], ["Ta", 0.6202, 0.053, 0.6578], ["O", 0.0313, 0.2205, 0.6534], ["O", 0.8388, 0.7976, 0.7286], ["O", 0.891, 0.5985, 0.8222], ["Ta", 0.1458, 0.4312, 0.895], ["Ta", 0.607, 0.344, 0.8341], ["O", 0.1052, 0.4479, 0.829], ["Ta", 0.7308, 0.8445, 0.9106], ["Ta", 0.086, 0.1063, 0.8728], ["O", 0.655, 0.1265, 0.5333], ["Ta", 0.0647, 0.7847, 0.9041], ["O", 0.4862, 0.7317, 0.8029], ["O", 0.8865, 0.8814, 0.9903], ["O", 0.8842, 0.7906, 0.895], ["O", 0.5969, 0.1281, 0.7141], ["O", 0.6179, 0.6182, 0.4304], ["O", 0.6288, 0.7513, 0.8781], ["Al", 0.3468, 0.7115, 0.7771], ["O", 0.1143, 0.7978, 0.6931], ["O", 0.5788, 0.6331, 0.6742], ["O", 0.5922, 0.5872, 0.9947], ["O", 0.0914, 0.7953, 0.8402], ["Al", 0.1879, 0.1962, 0.6447], ["O", 0.0444, 0.733, 0.9593], ["O", 0.6844, 0.7641, 0.9591], ["O", 0.4062, 0.1367, 0.5385], ["Ta", 0.7059, 0.2741, 0.7463], ["O", 0.9396, 0.9849, 0.4573], ["O", 0.8858, 0.3733, 0.4254]]}, "structure_after_r2scan": {"lattice_angstrom": [[10.88, 0.0, 0.0], [0.0, 10.88, 0.0], [0.0, 0.0, 32.538]], "sites_fractional": [["Si", 0.0144, 0.022, 0.4168], ["Si", 0.2304, 0.2179, 0.4194], ["Si", 0.9937, 0.4796, 0.417], ["Si", 0.282, 0.7716, 0.4154], ["Si", 0.4797, 0.9817, 0.4175], ["Si", 0.7818, 0.2764, 0.4153], ["Si", 0.5232, 0.5216, 0.4133], ["Si", 0.72, 0.7308, 0.4179], ["Si", 0.1348, 0.3723, 0.3775], ["Si", 0.3742, 0.1216, 0.3764], ["Si", 0.1258, 0.8746, 0.3783], ["Si", 0.3794, 0.6274, 0.3738], ["Si", 0.6289, 0.3736, 0.3759], ["Si", 0.8761, 0.1256, 0.3748], ["Si", 0.6222, 0.8747, 0.3761], ["Si", 0.8775, 0.6281, 0.3801], ["Si", 0.0034, 0.2522, 0.3341], ["Si", 0.248, 0.9985, 0.3343], ["Si", 0.0002, 0.75, 0.3359], ["Si", 0.2518, 0.4997, 0.3344], ["Si", 0.4995, 0.2492, 0.3351], ["Si", 0.7487, 0.9995, 0.3346], ["Si", 0.5022, 0.7529, 0.3325], ["Si", 0.7546, 0.5034, 0.335], ["Si", 0.125, 0.125, 0.2926], ["Si", 0.375, 0.375, 0.2926], ["Si", 0.125, 0.625, 0.2926], ["Si", 0.375, 0.875, 0.2926], ["Si", 0.625, 0.125, 0.2926], ["Si", 0.875, 0.375, 0.2926], ["Si", 0.625, 0.625, 0.2926], ["Si", 0.875, 0.875, 0.2926], ["Si", 0.0, 0.0, 0.2508], ["Si", 0.25, 0.25, 0.2508], ["Si", 0.0, 0.5, 0.2508], ["Si", 0.25, 0.75, 0.2508], ["Si", 0.5, 0.0, 0.2508], ["Si", 0.75, 0.25, 0.2508], ["Si", 0.5, 0.5, 0.2508], ["Si", 0.75, 0.75, 0.2508], ["Si", 0.125, 0.375, 0.209], ["Si", 0.375, 0.125, 0.209], ["Si", 0.125, 0.875, 0.209], ["Si", 0.375, 0.625, 0.209], ["Si", 0.625, 0.375, 0.209], ["Si", 0.875, 0.125, 0.209], ["Si", 0.625, 0.875, 0.209], ["Si", 0.875, 0.625, 0.209], ["Si", 0.0, 0.25, 0.1672], ["Si", 0.25, 0.0, 0.1672], ["Si", 0.0, 0.75, 0.1672], ["Si", 0.25, 0.5, 0.1672], ["Si", 0.5, 0.25, 0.1672], ["Si", 0.75, 0.0, 0.1672], ["Si", 0.5, 0.75, 0.1672], ["Si", 0.75, 0.5, 0.1672], ["Si", 0.125, 0.125, 0.1254], ["Si", 0.375, 0.375, 0.1254], ["Si", 0.125, 0.625, 0.1254], ["Si", 0.375, 0.875, 0.1254], ["Si", 0.625, 0.125, 0.1254], ["Si", 0.875, 0.375, 0.1254], ["Si", 0.625, 0.625, 0.1254], ["Si", 0.875, 0.875, 0.1254], ["Si", 0.9973, 0.0023, 0.0849], ["Si", 0.2513, 0.2499, 0.0837], ["Si", 0.9997, 0.501, 0.0826], ["Si", 0.2534, 0.7463, 0.0823], ["Si", 0.4986, 0.0003, 0.0823], ["Si", 0.75, 0.2479, 0.0846], ["Si", 0.4937, 0.5047, 0.0829], ["Si", 0.7492, 0.7513, 0.0838], ["Si", 0.1263, 0.3744, 0.0417], ["Si", 0.3769, 0.1289, 0.0397], ["Si", 0.1283, 0.8816, 0.0448], ["Si", 0.3773, 0.6308, 0.0359], ["Si", 0.6249, 0.3732, 0.0454], ["Si", 0.8723, 0.1259, 0.0421], ["Si", 0.6234, 0.874, 0.041], ["Si", 0.8729, 0.6265, 0.0409], ["Si", 0.0128, 0.2341, 0.0024], ["Si", 0.2192, 0.0322, 0.0022], ["Si", 0.9855, 0.7774, 0.0053], ["Si", 0.2717, 0.4687, 0.9981], ["Si", 0.4891, 0.2757, 0.0005], ["Si", 0.7741, 0.9765, 0.0019], ["Si", 0.5463, 0.728, 0.9934], ["Si", 0.7232, 0.5147, 0.0035], ["Al", 0.1717, 0.9085, 0.8125], ["O", 0.03, 0.8377, 0.5232], ["Ta", 0.6218, 0.1245, 0.916], ["O", 0.2678, 0.9762, 0.9586], ["Al", 0.9786, 0.1231, 0.7842], ["O", 0.2571, 0.6146, 0.8063], ["O", 0.0462, 0.9726, 0.9067], ["O", 0.8624, 0.2054, 0.5544], ["O", 0.7087, 0.412, 0.877], ["O", 0.3236, 0.9396, 0.5903], ["O", 0.5816, 0.2214, 0.7882], ["Ta", 0.0146, 0.8653, 0.7334], ["O", 0.5065, 0.9045, 0.5267], ["Ta", 0.1266, 0.9247, 0.5603], ["O", 0.1577, 0.2533, 0.9005], ["O", 0.0601, 0.5042, 0.4624], ["O", 0.1843, 0.0618, 0.5295], ["O", 0.0863, 0.6137, 0.8854], ["Ta", 0.4709, 0.4731, 0.5136], ["O", 0.206, 0.0405, 0.8427], ["O", 0.2372, 0.7989, 0.9055], ["Ta", 0.8278, 0.7043, 0.7805], ["O", 0.7931, 0.1364, 0.6641], ["O", 0.8092, 0.9122, 0.5279], ["Ta", 0.5671, 0.8593, 0.8353], ["O", 0.553, 0.2157, 0.871], ["Al", 0.5218, 0.7685, 0.6535], ["O", 0.5702, 0.2314, 0.9602], ["O", 0.4269, 0.8996, 0.8668], ["O", 0.4521, 0.6356, 0.5302], ["O", 0.9448, 0.2905, 0.9621], ["O", 0.0213, 0.716, 0.7715], ["O", 0.9787, 0.1549, 0.8366], ["O", 0.6009, 0.8941, 0.675], ["O", 0.783, 0.1994, 0.9081], ["O", 0.2686, 0.2888, 0.6867], ["O", 0.9737, 0.725, 0.4646], ["O", 0.1179, 0.1246, 0.4298], ["O", 0.0819, 0.5708, 0.536], ["Al", 0.0223, 0.4408, 0.5114], ["O", 0.2432, 0.7856, 0.5355], ["O", 0.9833, 0.0039, 0.5807], ["O", 0.7411, 0.3745, 0.7936], ["O", 0.3047, 0.4469, 0.8755], ["Ta", 0.3785, 0.8872, 0.9246], ["O", 0.2903, 0.3671, 0.7763], ["O", 0.3592, 0.1195, 0.7516], ["O", 0.1152, 0.1319, 0.9871], ["O", 0.0429, 0.9706, 0.782], ["Ta", 0.2499, 0.2448, 0.7411], ["O", 0.3696, 0.7972, 0.6671], ["O", 0.8438, 0.3324, 0.7109], ["O", 0.5272, 0.055, 0.4577], ["Ta", 0.813, 0.0365, 0.5645], ["O", 0.3463, 0.3835, 0.5349], ["O", 0.6706, 0.9812, 0.8782], ["O", 0.7779, 0.4741, 0.9587], ["O", 0.48, 0.4475, 0.8214], ["Ta", 0.8356, 0.361, 0.9196], ["O", 0.0792, 0.2037, 0.749], ["O", 0.4144, 0.6192, 0.7399], ["O", 0.3819, 0.3715, 0.985], ["O", 0.1295, 0.8254, 0.6107], ["Ta", 0.7527, 0.2876, 0.5178], ["Al", 0.516, 0.0953, 0.7622], ["Al", 0.3856, 0.0949, 0.5911], ["Al", 0.3095, 0.4628, 0.8211], ["O", 0.4943, 0.0151, 0.9338], ["O", 0.5061, 0.7611, 0.6007], ["O", 0.4464, 0.7639, 0.9558], ["Ta", 0.0749, 0.6173, 0.8248], ["O", 0.2634, 0.2019, 0.5962], ["O", 0.4624, 0.4621, 0.457], ["Ta", 0.2493, 0.226, 0.5244], ["O", 0.7506, 0.8156, 0.811], ["O", 0.9708, 0.4094, 0.8907], ["O", 0.5547, 0.9725, 0.7917], ["O", 0.2637, 0.8472, 0.7752], ["O", 0.1936, 0.4813, 0.9533], ["O", 0.7303, 0.0068, 0.9536], ["O", 0.3795, 0.8755, 0.4323], ["O", 0.2386, 0.696, 0.4568], ["Ta", 0.2287, 0.8795, 0.6536], ["Ta", 0.5649, 0.5614, 0.7239], ["O", 0.7139, 0.9956, 0.6092], ["O", 0.981, 0.0135, 0.7049], ["Ta", 0.1091, 0.6902, 0.4959], ["Al", 0.8835, 0.8548, 0.4824], ["Ta", 0.4143, 0.7963, 0.5545], ["O", 0.7372, 0.2398, 0.4629], ["O", 0.2814, 0.2405, 0.4678], ["Ta", 0.9283, 0.1835, 0.6946], ["O", 0.8648, 0.4138, 0.5139], ["O", 0.2284, 0.0476, 0.6618], ["Al", 0.5339, 0.0568, 0.51], ["O", 0.1044, 0.3106, 0.5264], ["O", 0.613, 0.3913, 0.5316], ["O", 0.6989, 0.6142, 0.7552], ["O", 0.4981, 0.1085, 0.6299], ["O", 0.8423, 0.1486, 0.7566], ["O", 0.5914, 0.3919, 0.7209], ["O", 0.7488, 0.804, 0.4591], ["Ta", 0.6323, 0.0525, 0.6597], ["O", 0.0442, 0.2296, 0.6563], ["O", 0.8544, 0.8076, 0.7303], ["O", 0.9, 0.5942, 0.8197], ["Ta", 0.1522, 0.4347, 0.8992], ["Ta", 0.6074, 0.3468, 0.836], ["O", 0.1225, 0.4512, 0.8307], ["Ta", 0.7309, 0.8448, 0.9154], ["Ta", 0.0916, 0.1115, 0.8767], ["O", 0.667, 0.1204, 0.5325], ["Ta", 0.0654, 0.7892, 0.9069], ["O", 0.4914, 0.7334, 0.8068], ["O", 0.8866, 0.8814, 0.9898], ["O", 0.8854, 0.7878, 0.9001], ["O", 0.6077, 0.1294, 0.7165], ["O", 0.6226, 0.6201, 0.4315], ["O", 0.6338, 0.7524, 0.8801], ["Al", 0.3544, 0.7168, 0.7797], ["O", 0.1274, 0.8076, 0.6944], ["O", 0.5832, 0.6319, 0.6733], ["O", 0.5952, 0.585, 0.9927], ["O", 0.0912, 0.7978, 0.8422], ["Al", 0.2004, 0.2029, 0.646], ["O", 0.0541, 0.7372, 0.9619], ["O", 0.6736, 0.7693, 0.9621], ["O", 0.4196, 0.1364, 0.5394], ["Ta", 0.712, 0.2794, 0.7476], ["O", 0.9466, 0.9818, 0.4581], ["O", 0.8887, 0.3755, 0.4269]]}, "definitions": "The barrier for holes is the channel's valence edge less the insulator's, and that for electrons is the insulator's conduction edge less the channel's. By our own rule, the glass's valence edge passes over one filled level for every 20 anions, which in oxides usually puts it 0.2 to 0.7 eV under the highest, and with nitrogen can put it further. Its conduction edge passes over up to as many empty levels that are spread over fewer than ten atoms.", "run_times": ["r²SCAN and HSE06 on the channel's crystal in our DFT code (8 atoms): 26 s on 16 vCPUs (Intel Xeon).", "melt, quench and vibrations of the glass with PET-MAD, 6 runs (96 atoms): 1,826 to 2,094 s each on 4 vCPUs (AMD EPYC).", "r²SCAN relaxation of the glass in our DFT code, 6 runs (96 atoms): 164 to 780 s each on 16 vCPUs (AMD EPYC).", "levels of the glass in our DFT code, once with HSE06 and twice with dielectric-dependent PBE0, 6 runs (96 atoms): 174 to 640 s each on 16 vCPUs (AMD EPYC, Intel Xeon).", "melt and quench of the insulator on the channel with PET-MAD, 10 runs (219 atoms): 446 to 1,293 s each on 16 vCPUs (AMD EPYC, Intel Xeon).", "r²SCAN relaxation of the stack in our DFT code, 10 runs (219 atoms): 100 to 221 s each on 16 vCPUs (AMD EPYC, Intel Xeon)."]}